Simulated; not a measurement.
{"step": "SiClOCH(CH3)2* → CH3CH(CH3)O* + SiCl*", "face": "C49-TiSi₂(021)", "about": "Part of a network of reactions for the thermal atomic layer deposition of TiSi2 on itself. The slab was cut from the crystal at rev-vdW-DF2's lattice (a = 3.537, b = 13.585, c = 3.572 Å), and is 8.6 Å thick, with its lowest 56% of atoms held and Si outermost. In rev-vdW-DF2 it had the lowest surface energy, by only 0.1%, of 34 endings of 9 low-index faces that aren't polar, each in its smallest cell, at chemical potentials midway between those of the film's equilibria with its two neighbouring solids. In rev-vdW-DF2's tests of this slab with Cl, CO and an adatom, a finer k-mesh than the energies' moved an energy of adsorption by up to 0.010 eV (0.7%), a wider cell (where the site was the same) by 0.01 eV (0.8%), and more held layers by 0.04 eV (3.3%), where the percentages are of those energies' mean size. By rev-vdW-DF2's static energies this ending would take up more Si even at the film's Si-poor limit, so a lone fragment here binds to a face that would probably be partly covered. The solid TiSi2 of a cycle's reactions is the usual form, against which this one's static energy is -0.015 eV an atom in rev-vdW-DF2. The film is taken to be this form of the crystal, though it may grow in another, or be amorphous.", "method": "Plane-wave PAW DFT in our DFT code. rev-vdW-DF2 made the structures and vibrations, from starts that learned potentials proposed, and r²SCAN+rVV10, optB88-vdW and RPBE are single points on those structures. optB88-vdW is close kin to rev-vdW-DF2, so their agreement shows little, and RPBE has no dispersion, so it binds large fragments too weakly. A star marks what is adsorbed. Each fragment is alone in its cell on a clean face, where a film that grows is crowded and rough. Energies are electronic, with no zero-point energy unless they say so. The slab is Ti30Si60, with its lowest 50 atoms held, in a cell of 1.36 nm² by 25 Å, with a dipole correction. Its k-mesh is 2×2 shifted for structures and 3×3 for energies, which are extrapolated from a Gaussian smearing of 0.2 eV. Each energy had a search for lower electronic states. rev-vdW-DF2's also tested for a magnet, and the other methods have spin only where it found one. Wavenumbers are with the slab held still, so by the reduced mass the stretch of a bond to one of its atoms is too low, by up to about half where that atom is much the lighter. Reactants and products are each at their lowest found, and apart, from runs that aren't among those timed here. Atoms count as bonded within 1.22 times the sum of their covalent radii plus 0.1 Å, and hollows of different stacking aren't told apart.", "search": "The learned potential PET-MAD began 18 scans and 40 guesses with the bonds half made, and refined the lowest, which it also tried at 24 other places. Another learned potential climbed from 32 copies of the lowest tops. DFT tried 3 of the lowest paths, and a lower one may exist. Moves between sites and conformers are taken to be faster than the step. One calculator jumped between all these structures, which is the likely cause of any warning on its trajectory's energy.", "known_errors": ["Against 15 barriers of small molecules on Ru, Rh, Ir and NiAl, derived from measurements (three are those of functionals that match molecular beams, one of them RPBE), the mean absolute error was 0.41 eV (46% of the mean size) in rev-vdW-DF2, 0.50 (55%) in r²SCAN+rVV10, 0.35 (39%) in optB88-vdW and 0.16 (18%) in RPBE. On average rev-vdW-DF2 put the 7 from the gas 0.56 eV (77%) too low, the 5 splittings on the surface 0.29 eV (31%) too low and the 3 recombinations 0.28 eV (22%) too high. In rev-vdW-DF2, 29 differences between them of over 0.2 eV (0.87 on average) were 58% off, and 86% had the right sign. So rev-vdW-DF2 missed our pass mark (0.2 eV and 25%, with differences under 50% off and 85% right in sign). RPBE met it. Trends between faces are barely tested. No measured case had a halogen, a precursor or a large ligand, or was on Mo or a silicide.", "A random 162 steps were searched again on PET-MAD alone, about three times as hard and from another seed. In rev-vdW-DF2 its top was over 0.1 eV lower (about 14% of a typical barrier) in 24, and that much higher in 11. Only 10 of the lower ones were converged saddles that lead to the products, and those were at most 0.5 eV lower.", "As a test of the program alone, VASP made r²SCAN+rVV10 single points on the same structures for 1099 steps of smaller fragments without spin. Its barriers differed from our DFT code's by a mean 0.004 eV (0.6% of their mean size), and by at most 0.03."], "outcome": "The top is a saddle that was converged on DFT's forces, with a negative curvature along its mode. DFT relaxations from its two sides gave the structures before and after it. Those could stop at 0.05 eV/Å, so either may be a shelf and no true minimum.", "top_above_the_reactants_eV": {"rev-vdW-DF2": 0.39, "r²SCAN+rVV10": 0.47, "optB88-vdW": 0.44, "RPBE": 0.63, "range": "0.24 eV, 50% of their mean size (0.08 eV without RPBE)"}, "reaction_energy_eV": {"rev-vdW-DF2": -0.69, "r²SCAN+rVV10": -0.7, "optB88-vdW": -0.59, "RPBE": -0.42, "range": "0.28 eV, 47% of their mean size (0.11 eV without RPBE)", "signs": "agree"}, "rates": {"about": "By transition-state theory, at kT/h over the highest in free energy of the top and the two sides, with no tunnelling, diffusion or count of equivalent paths. Where two fragments meet, a constant is per site, and is to be multiplied by both coverages. The adsorbate's atoms vibrate harmonically on a rigid slab, with imaginary modes and those under 50 cm⁻¹ raised to that, which understates the entropy of what is loosely bound.", "°C": [200, 300, 400], "forward": {"rev-vdW-DF2_zero_point_change_to_the_top_eV": -0.03, "rev-vdW-DF2_prefactor_over_the_top_at_300_°C_per_s": "2.4e+12", "log10_rate_constant_per_s": {"rev-vdW-DF2": [8.5, 9.2, 9.7], "r²SCAN+rVV10": [7.7, 8.5, 9.1], "optB88-vdW": [8.0, 8.8, 9.4], "RPBE": [6.0, 7.1, 7.9], "range": [2.5, 2.1, 1.8], "range_without_RPBE": [0.8, 0.7, 0.6]}}, "backward": {"rev-vdW-DF2_zero_point_change_to_the_top_eV": -0.01, "rev-vdW-DF2_prefactor_over_the_top_at_300_°C_per_s": "4.0e+12", "log10_rate_constant_per_s": {"rev-vdW-DF2": [1.1, 3.1, 4.6], "r²SCAN+rVV10": [0.3, 2.5, 4.0], "optB88-vdW": [1.8, 3.7, 5.0], "RPBE": [1.5, 3.5, 4.8], "range": [1.5, 1.2, 1.0], "range_without_RPBE": [1.5, 1.2, 1.0]}}}, "in_rev-vdW-DF2": {"apart": {"SiClOCH(CH3)2*": "Si to 2 Si", "CH3CH(CH3)O*": "O to 1 Si and 1 Ti", "SiCl*": "Si to 4 Si and 2 Ti"}, "along_the_path": {"before": {"eV_against_the_top_on_the_structures_mesh": -0.18, "parting_O11–Si12_Å": 1.8, "bonded": "O to 1 Si; Si to 3 Si and 1 Ti"}, "top": {"eV_against_the_top_on_the_structures_mesh": 0.0, "parting_O11–Si12_Å": 2.27, "bonded": "O to 1 Si; Si to 3 Si and 1 Ti"}, "after": {"eV_against_the_top_on_the_structures_mesh": -0.91, "parting_O11–Si12_Å": 4.12, "bonded": "O to 1 Si and 1 Ti; Si to 2 Si and 2 Ti"}}, "at_the_top": {"bonds_to_the_slab_Å": {"O11–Si(s)": [1.73], "Si12–Si(s)": [2.33, 2.61, 2.9], "Si12–Ti(s)": [2.46]}, "own_bonds_Å": {"C1–C5": 1.52, "C5–C7": 1.52, "C5–O11": 1.48, "O11–Si12": 2.27, "Si12–Cl13": 2.07}, "bader_charge_e": -0.76, "bader_charges_e": {"C1": 0.02, "C5": 0.42, "C7": 0.03, "O11": -1.34, "Si12": 0.79, "Cl13": -0.72}, "work_function_eV": {"clean": 4.95, "with_it": 4.52}, "d_band_centre_of_the_bonded_atoms_when_clean_eV": 1.01, "largest_move_of_a_slab_atom_Å": 0.24, "wavenumbers_cm-1": "170i 33 58 68 77 104 116 162 190 218 236 257 288 395 411 540 591 809 888 907 915 1077 1127 1159 1316 1322 1352 1367 1426 1430 1439 1453 2877 2941 2947 3010 3012 3018 3025", "structure_Å": "C1 0.00 0.00 3.08; H2 -0.94 -0.02 3.64; H3 0.83 0.10 3.79; H4 0.00 0.88 2.42; C5 0.17 -1.27 2.27; H6 1.13 -1.24 1.72; C7 0.10 -2.55 3.10; H8 -0.86 -2.61 3.63; H9 0.92 -2.55 3.84; H10 0.22 -3.43 2.46; O11 -0.89 -1.32 1.24; Si12 -3.14 -1.11 0.97; Cl13 -3.56 -1.22 3.00; Si(s) -0.67 -1.75 -0.41; Ti(s) -3.09 -1.94 -1.35; Si(s) -3.20 0.87 -0.25; Si(s) -5.44 -1.95 0.06"}}, "run_times": ["a search for a fragment's poses with the learned potential PET-MAD (103 atoms): 807 s on 16 vCPUs (AMD EPYC).", "a search for a step's saddles with the learned potential PET-MAD (103 atoms): 649 s on 16 vCPUs (AMD EPYC).", "rev-vdW-DF2 search for a saddle and its ends in our DFT code, with the learned potential PET-MAD choosing the steps (103 atoms): 1,977 s on 16 vCPUs (Intel Xeon).", "rev-vdW-DF2 relaxation of a slab in our DFT code (90 atoms): 52 s on 16 vCPUs (Intel Xeon).", "rev-vdW-DF2 single point on a slab in our DFT code, with a search for lower electronic states, 3 runs (90 to 103 atoms): 31 to 550 s each on 16 vCPUs (AMD EPYC, Intel Xeon).", "r²SCAN+rVV10 single point on a slab in our DFT code, with a search for lower electronic states, 2 runs (90 to 103 atoms): 119 to 776 s each on 16 vCPUs (AMD EPYC, Intel Xeon).", "optB88-vdW single point on a slab in our DFT code, with a search for lower electronic states, 2 runs (90 to 103 atoms): 33 to 65 s each on 16 vCPUs (AMD EPYC, Intel Xeon).", "RPBE single point on a slab in our DFT code, with a search for lower electronic states, 2 runs (90 to 103 atoms): 44 to 75 s each on 16 vCPUs (AMD EPYC, Intel Xeon).", "searches for saddles and their ends with a learned potential, and not DFT (103 atoms): 25 s on one shared H100.", "rev-vdW-DF2 force constants of an adsorbate by finite differences in our DFT code, 3 runs (103 atoms): 410 to 482 s each on 16 vCPUs (AMD EPYC)."]}